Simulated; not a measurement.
{"formula": "LiAm(CN2)2", "space_group": "P2_1/m", "property": "Bader charges", "method": {"name": "r²SCAN, with Bader's analysis of the density", "program": "our DFT code", "known_error": "In our tests on over 100 crystals, our DFT code's and VASP's mean charges of an element differed by 0.01 e in the median, and by about 0.3 e at most, in perchlorates, where our DFT code's match a calculation with all the electrons."}, "notes": ["Sites are numbered by element in the order of the structure's list, and are given only where an element's atoms differ by 0.05 e or more.", "A Bader charge is not an oxidation state: in a salt it's usually smaller, and in an alloy it also counts how the atoms share the space.", "Our own script averages the atoms' charges, and gives any maximum of the density on a bond between two like atoms of a non-metal or metalloid to those atoms.", "The values leave out spin–orbit coupling.", "The remaining notes are on the crystal's structure and ground state.", "Nearly all the compounds of Am from which the hull is built are copies of like elements' compounds, so a missing competing phase is likelier than usual.", "A partly filled 5f shell has several states in r²SCAN, and a calculation can end in one that is up to 0.1 eV per atom above the lowest, with another gap and another ranking of the magnetic orders. In our tests against measurement, r²SCAN bound trivalent americium too weakly, by about 0.8 eV for each Am atom, and tetravalent by 0.4. So it can make americium divalent where it really isn't.", "The ground state's moments on americium are the spins alone, without the orbital moments that spin–orbit coupling brings. In trivalent americium, the usual kind, the orbital moment cancels the spin, so americium may really have no moment.", "r²SCAN puts the filled 5f levels of americium too high and the empty ones too low, so the real gap may be much wider than r²SCAN's.", "With spin–orbit coupling a gap in r²SCAN is usually too narrow, so it needn't be nearer the real one than the gap without.", "r²SCAN can choose the wrong magnetic order, or give one to a crystal that really has none."], "caution": "The crystal's structure or ground state is in some doubt; see the notes after the results.", "structure": {"cell": {"a": 5.447, "b": 3.605, "c": 10.027, "beta": 100.8}, "sites": [["Li", "2e", 0.0824, 0.25, 0.3513], ["Am", "2e", 0.5289, 0.25, 0.8081], ["C", "2e", 0.7151, 0.25, 0.4707], ["C", "2e", 0.9193, 0.25, 0.1091], ["N", "2e", 0.1441, 0.25, 0.1546], ["N", "2e", 0.6924, 0.25, 0.0682], ["N", "2e", 0.6972, 0.25, 0.3454], ["N", "2e", 0.746, 0.25, 0.5939]], "relaxed_in": "r²SCAN", "starting_structure": "a guess, made by putting other elements into another crystal's structure, with its cell estimated from like compounds, by learned potentials and a fit to DFT's volumes"}, "values": {"mean_charges_e": {"Li": 0.89, "Am": 2.09, "C": 1.73, "N": -1.61}, "charges_of_unlike_sites_e": {"N1": -1.62, "N2": -1.56, "N3": -1.62, "N4": -1.64}, "mean_basin_volumes_Å3": {"Li": 3.1, "Am": 17.9, "C": 6.3, "N": 15.8}}, "ground_state": {"method": "r²SCAN", "program": "our DFT code", "energy_above_hull_meV_per_atom": 14, "magnetic_order": "ferromagnetic", "kind_of_order_is_decided_in_this_method": false}, "notes_on_the_results": {"notes": ["The remaining notes are on the crystal's structure and ground state.", "The magnetic order is undecided, since the lowest states are too close to rank with confidence.", "The gap depends on the order: in r²SCAN and on the same k-points, another state, with opposed spins and no net moment, has a gap that is 0.14 eV wider."]}, "run_times": {"this_property": ["Our DFT code, r²SCAN single point with Bader charges (16 atoms, 224 k-points, spin-polarised): 40 s on 16 vCPUs (Intel Xeon)."]}}